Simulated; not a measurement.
{"formula": "Rb2Ti6O13", "space_group": "C2/m", "property": "spin–orbit splittings at the band edges", "method": {"name": "r²SCAN with spin–orbit coupling", "program": "dft", "known_error": "In our tests on 11 semiconductors with no atom heavier than tellurium, r²SCAN's split-off energies were typically 5% under the measured ones (in Carrier and Wei, arXiv:cond-mat/0403409), while its gaps are usually too narrow, and its spin splittings have had only one test against measurement (Sakano et al., arXiv:1205.3005)."}, "notes": ["The bands, and so the gap, were made self-consistent with spin–orbit coupling, with no atom moved.", "The crystal has an inversion, which with time reversal keeps every level twofold, so no band's spins are split.", "Coordinates of k are in the reciprocal axes of the conventional cell.", "The remaining notes are on the crystal's structure and ground state.", "In a wide-gap oxide of Ti, V, Nb, Ta, Mo or W, the gap in r²SCAN is typically 0 to 15% below the measured edge of absorption, by our tests."], "values": {"r²SCAN_gap_without_the_coupling_eV": 3.15, "r²SCAN_gap_with_the_coupling_eV": 3.15, "valence_top_at": "zone-boundary point k = (0.5, 0.5, −0.5)", "conduction_bottom_at": "Γ", "valence_spin_splitting_meV": 0, "valence_spin_splitting_coefficient_α_eV_Å": 0, "conduction_spin_splitting_meV": 0, "conduction_spin_splitting_coefficient_α_eV_Å": 0}, "structure": {"cell": {"a": 15.974, "b": 3.812, "c": 9.123, "beta": 100.49}, "sites": [["Rb", "4i", 0.455, 0, 0.2503], ["Ti", "4i", 0.1144, 0, 0.0953], ["Ti", "4i", 0.1742, 0, 0.4376], ["Ti", "4i", 0.234, 0, 0.78], ["O", "2a", 0, 0, 0], ["O", "4i", 0.0824, 0, 0.2896], ["O", "4i", 0.1393, 0, 0.6155], ["O", "4i", 0.1697, 0, 0.9172], ["O", "4i", 0.2383, 0, 0.2383], ["O", "4i", 0.2963, 0, 0.5718], ["O", "4i", 0.3588, 0, 0.89]], "relaxed_in": "r²SCAN", "starting_structure": "a calculated one from the Materials Project"}, "ground_state": {"method": "r²SCAN", "program": "dft", "energy_above_hull_meV_per_atom": 0, "magnetic_order": "none"}, "notes_on_the_results": {"notes": ["Without the coupling, neither edge is a threefold level that lies clear of the other bands, so no split-off energy is given."]}, "run_times": {"this_property": ["r²SCAN+SOC single point with band energies (21 atoms, 36 k-points, with a search for the band edges over many further k-points): 21 s on 16 vCPUs (AMD EPYC)."]}}